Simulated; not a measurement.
{"formula": "Gd2RuSi2", "space_group": "C2/m", "property": "magnetic ground state among collinear orders", "method": {"name": "r²SCAN", "program": "dft", "known_error": "On compounds whose moments are Gd's in our tests, it told rightly whether a magnet has a net moment or is an antiferromagnet in 74 of 88, and gave a net moment to 14 of the 68 antiferromagnets. Its competing phases and elements may have used any of our builds. Put on one zero, their energies agreed within 0.13 meV per atom in nine of ten, but about one magnetic run in fifty ended in another state."}, "notes": ["The moments are spins alone, and a site's is that within a sphere whose radius is about 0.4 of its atom's shortest bond.", "A label such as Gd1 counts that element's sites, in the structure's order.", "r²SCAN can choose the wrong magnetic order in a metal."], "caution": "Some of these results are doubtful; see the notes after them.", "structure": {"cell": {"a": 10.799, "b": 4.207, "c": 10.233, "beta": 119.71}, "sites": [["Gd", "4i", 0.0078, 0, 0.1791], ["Gd", "4i", 0.188, 0, 0.6011], ["Ru", "4i", 0.2737, 0, 0.1219], ["Si", "4i", 0.3444, 0, 0.9332], ["Si", "4i", 0.5033, 0, 0.6266]], "relaxed_in": "r²SCAN", "starting_structure": "a calculated one from the Open Quantum Materials Database"}, "values": {"magnetic_order": "antiferromagnetic", "kind_of_order_is_decided_in_this_method": false, "net_moment_μB_per_formula_unit": 0.0, "site_moments_μB": {"Gd1": [7.11, -7.11], "Gd2": [7.23, -7.23], "Ru": [0.05, -0.05], "Si2": [0.07, -0.07]}, "list_of_orders": [{"order": "the ground state's order (spins opposed in none of the Gd2–Gd2 pairs at 3.53 Å, all of the Gd1–Gd1 pairs at 3.58 Å and none of the Gd1–Gd2 pairs at 3.61 Å)", "energy_meV_per_magnetic_atom": -1.9}, {"order": "parallel spins", "energy_meV_per_magnetic_atom": 0}, {"order": "spins opposed in all of the Gd2–Gd2 pairs at 3.53 Å, none of the Gd1–Gd1 pairs at 3.58 Å and none of the Gd1–Gd2 pairs at 3.61 Å", "energy_meV_per_magnetic_atom": 7.8}]}, "ground_state": {"method": "r²SCAN", "program": "dft", "energy_above_hull_meV_per_atom": 0}, "notes_on_the_results": {"notes": ["By their coarse meshes of k-points, the list's energies can be several meV off.", "The magnetic order is undecided, since the lowest states are too close to rank with confidence. One of them has a net moment of 14.9 μB per formula unit, and the values are for another. Spins are parallel out to 3.53 Å, and opposed in all of the Gd1–Gd1 pairs at 3.58 Å and in none of the Gd1–Gd2 pairs at 3.60 Å.", "This is the lowest state found from 27 collinear starts. The list's distances and energies, per Gd, are from rougher runs with fewer k-points, on the structure relaxed from parallel spins. With the two compared states relaxed and with the full k-points, this state lies 3.3 meV per Gd below parallel spins. The list leaves out further states, from +15.5 up."]}}